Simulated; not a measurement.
{"series": "Competing phases: rutile TiO₂ with 4 Ga for Ti and 4 M for Ti in 8 formula units, in the lowest arrangement found, stress-free", "what_changes": "M", "about": "These values are gathered from the members' own records, and the series may have further members that aren't given here. A pair of members is compared in the methods that have both. The methods disagree on it if two put it in opposite orders, each by more than any stated margin, and it's otherwise too close to tell if one is within that margin. Signs are counted likewise. A percentage is null where the mean size is within the margin. Agreement between methods doesn't show that they're right.", "quantities": [{"quantity": "the anatase phase's energy over the rutile one's, in meV per formula unit", "methods_and_checks": ["DFT in VASP at 0 K, in small ordered cells, from structures that the learned potential PET-MAD proposed. Each functional has its own relaxations, but for HSE06, which is on the r²SCAN+rVV10 structures. Of the checks against measurements that bear on such cells, r²SCAN+rVV10 passed none and missed 1, as the members' records say. A doped cell is one arrangement in one shape of cell, either of which can decide the sign of a change. Every method here puts undoped anatase, brookite and α-PbO₂-type TiO₂ below rutile, though all three are measured to lie above it."], "members": [{"member": "Sb", "note": "As the cell repeats, its added Ga and Sb atoms form an endless network of sites under 4.7 Å apart.", "r²SCAN+rVV10": 273.4, "PBEsol": 191.1, "LDA": 242.1, "HSE06": 173.6}, {"member": "Ta", "note": "As the cell repeats, its added Ga and Ta atoms form an endless network of sites under 4.7 Å apart.", "r²SCAN+rVV10": 66.6, "PBEsol": -8.7, "LDA": 30.2, "HSE06": -39.7}], "agreement": {"margin": 1.5, "all methods": {"on_each_member's_sign": {"agree": 1, "disagree": 1}, "on_each_pair's_order": {"agree": 1, "disagree": 0}}, "PBEsol against r²SCAN+rVV10": {"on_each_member's_sign": {"agree": 1, "disagree": 1}, "on_each_pair's_order": {"agree": 1, "disagree": 0}, "mean_difference": -78.8, "mean_absolute_difference_as_percent_of_the_mean_size": 46.4, "mean_absolute_difference_in_changes_between_members_as_percent_of_their_mean_size": 3.4}, "LDA against r²SCAN+rVV10": {"on_each_member's_sign": {"agree": 2, "disagree": 0}, "on_each_pair's_order": {"agree": 1, "disagree": 0}, "mean_difference": -33.8, "mean_absolute_difference_as_percent_of_the_mean_size": 19.9, "mean_absolute_difference_in_changes_between_members_as_percent_of_their_mean_size": 2.5}, "HSE06 against r²SCAN+rVV10": {"on_each_member's_sign": {"agree": 1, "disagree": 1}, "on_each_pair's_order": {"agree": 1, "disagree": 0}, "mean_difference": -103.0, "mean_absolute_difference_as_percent_of_the_mean_size": 60.6, "mean_absolute_difference_in_changes_between_members_as_percent_of_their_mean_size": 3.1}}}, {"quantity": "the α-PbO₂-type phase's energy over the rutile one's, in meV per formula unit", "methods_and_checks": ["DFT in VASP at 0 K, in small ordered cells, from structures that the learned potential PET-MAD proposed. Each functional has its own relaxations, but for HSE06, which is on the r²SCAN+rVV10 structures. Of the checks against measurements that bear on such cells, r²SCAN+rVV10 passed none and missed 1, as the members' records say. A doped cell is one arrangement in one shape of cell, either of which can decide the sign of a change. Every method here puts undoped anatase, brookite and α-PbO₂-type TiO₂ below rutile, though all three are measured to lie above it."], "members": [{"member": "Sb", "note": "As the cell repeats, its added Ga and Sb atoms form an endless network of sites under 4.7 Å apart.", "r²SCAN+rVV10": 39.5, "PBEsol": 38.9, "LDA": 30.9, "HSE06": 55.8}, {"member": "Ta", "note": "As the cell repeats, its added Ga and Ta atoms form an endless network of sites under 4.7 Å apart.", "r²SCAN+rVV10": -106.8, "PBEsol": -104.0, "LDA": -119.2, "HSE06": -89.4}], "agreement": {"margin": 1.5, "all methods": {"on_each_member's_sign": {"agree": 2, "disagree": 0}, "on_each_pair's_order": {"agree": 1, "disagree": 0}}, "PBEsol against r²SCAN+rVV10": {"on_each_member's_sign": {"agree": 2, "disagree": 0}, "on_each_pair's_order": {"agree": 1, "disagree": 0}, "mean_difference": 1.1, "mean_absolute_difference_as_percent_of_the_mean_size": 2.3, "mean_absolute_difference_in_changes_between_members_as_percent_of_their_mean_size": 2.3}, "LDA against r²SCAN+rVV10": {"on_each_member's_sign": {"agree": 2, "disagree": 0}, "on_each_pair's_order": {"agree": 1, "disagree": 0}, "mean_difference": -10.5, "mean_absolute_difference_as_percent_of_the_mean_size": 14.4, "mean_absolute_difference_in_changes_between_members_as_percent_of_their_mean_size": 2.6}, "HSE06 against r²SCAN+rVV10": {"on_each_member's_sign": {"agree": 2, "disagree": 0}, "on_each_pair's_order": {"agree": 1, "disagree": 0}, "mean_difference": 16.8, "mean_absolute_difference_as_percent_of_the_mean_size": 23.0, "mean_absolute_difference_in_changes_between_members_as_percent_of_their_mean_size": 0.8}}}]}